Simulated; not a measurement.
{"formula": "KNaMg2Sb2", "space_group": "P4mm", "property": "relaxed structure and formation energy", "method": {"name": "r²SCAN+rVV10", "program": "dft"}, "notes": ["A learned potential took the relaxation's first steps, and DFT finished it. No distortion of lower symmetry was looked for, except any that an order of spins or orbitals brings, so the crystal may be unstable against one.", "The values with spin–orbit coupling rest on a further run, with no atom moved. All the others leave it out.", "The hull is built from a list of measured and predicted phases of these elements, in the same method. Most of those were relaxed by a learned potential and then loosely by DFT, which in a few left the potential's cell as it was.", "A label such as Sb1 counts that element's sites, in the structure's order.", "The formation energy is relative to bcc K, bcc Na, hcp Mg and rhombohedral Sb.", "Our list of phases has no other structure of this formula, so none was compared.", "The gap in r²SCAN+rVV10 is typically 20 to 30% too narrow, by our tests.", "With spin–orbit coupling a gap in r²SCAN+rVV10 is usually too narrow, so it needn't be nearer the real one than the gap without."], "values": {"formation_energy_eV_per_atom": -0.679, "energy_above_hull_meV_per_atom": 14, "cohesive_energy_eV_per_atom": 2.56, "band_gap_eV": 1.52, "gap_is_direct": false, "least_direct_gap_eV": 1.57, "density_g_per_cm3": 3.33, "volume_Å3_per_atom": 29.43, "magnetic_order": "none", "formation_energy_with_spin_orbit_eV_per_atom": -0.679, "band_gap_with_spin_orbit_eV": 1.33, "least_direct_gap_with_spin_orbit_eV": 1.38, "dimensions_of_bonding": 3, "is_polar": true, "nearest_neighbours_Å": {"Mg–Sb": 2.89, "K–Sb": 3.41, "Na–Sb": 3.47}, "neighbours": {"K": "5 Sb (1 at 3.41 and 4 at 3.53 Å), 4 Mg at 3.69 Å and 4 Na at 4.06 Å", "Na": "5 Sb (1 at 3.47 and 4 at 3.51 Å), 4 Mg at 3.64 Å and 4 K at 4.06 Å", "Mg": "4 Sb (2 at 2.89 and 2 at 2.90 Å), 4 Mg at 3.34 Å, 2 Na at 3.64 Å and 2 K at 3.69 Å", "Sb1": "4 Mg at 2.89 Å, 1 K at 3.41 Å and 4 Na at 3.51 Å", "Sb2": "4 Mg at 2.90 Å, 1 Na at 3.47 Å and 4 K at 3.53 Å"}, "lowest_mixture_of_other_formulas": [{"formula": "KMgSb", "space_group": "P4/nmm", "share_of_atoms": 0.5, "formation_energy_eV_per_atom": -0.742, "structure_is_from": "the Materials Project"}, {"formula": "NaMgSb", "space_group": "P4/nmm", "share_of_atoms": 0.5, "formation_energy_eV_per_atom": -0.644, "structure_is_from": "the Materials Project"}], "energy_above_that_mixture_meV_per_atom": 14}, "structure": {"cell": {"a": 4.72, "c": 7.927}, "sites": [["K", "1a", 0, 0, 0], ["Na", "1b", 0.5, 0.5, 0.2912], ["Mg", "2c", 0.5, 0, 0.6414], ["Sb", "1a", 0, 0, 0.4299], ["Sb", "1b", 0.5, 0.5, 0.8536]], "relaxed_in": "r²SCAN+rVV10", "before_relaxation": {"source": "a calculated one from the Open Quantum Materials Database", "space_group": "P4mm", "cell": {"a": 4.728, "c": 8.107}, "sites": [["K", "1a", 0, 0, 0], ["Na", "1b", 0.5, 0.5, 0.3013], ["Mg", "2c", 0.5, 0, 0.6376], ["Sb", "1a", 0, 0, 0.4249], ["Sb", "1b", 0.5, 0.5, 0.8479]]}}, "notes_on_the_results": {"notes": ["No moments survive from a start with parallel spins.", "The band gap is indirect, from Γ to M. The least direct gap lies at Γ."], "on_the_method": {"known_error": "On compounds with a large volume per atom in our tests, it missed measured formation enthalpies by 0.06 eV per atom and volumes by 1.7% on average. Its competing phases and elements may have used any of our builds. Put on one zero, their energies agreed within 0.13 meV per atom in nine of ten, but about one magnetic run in fifty ended in another state."}}, "run_times": {"relaxation_and_ground_state": ["The learned potential PET-MAD, first guess at the structure, which DFT may not use (6 atoms): 8 s on 4 vCPUs (Intel Xeon).", "r²SCAN+rVV10 single point, 3 runs (6 atoms): from 6 s (36 k-points) to 10 s (216 k-points) on 4 vCPUs (Intel Xeon), summing to 24 s.", "r²SCAN+rVV10 relaxation (6 atoms, 75 k-points, 6 steps): 11 s on 4 vCPUs (Intel Xeon).", "r²SCAN+rVV10 single point with band energies, 2 runs (6 atoms, 75 k-points): 8 s (bands at 13 k-points) and 16 s (bands at 58 k-points) on 4 vCPUs (Intel Xeon).", "r²SCAN+rVV10+SOC single point with band energies (6 atoms, 36 k-points, bands at 10 k-points): 14 s on 4 vCPUs (Intel Xeon).", "r²SCAN+rVV10+SOC single point with band energies (6 atoms, 36 k-points, with a search for the band edges over many further k-points): 4 s on 16 vCPUs (AMD EPYC).", "Together these used 6.5 vCPU-minutes."]}}